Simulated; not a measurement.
{"formula": "C14H12FNO2", "space_group": "Pc", "property": "effective masses", "method": {"name": "r²SCAN+rVV10 without spin–orbit coupling or phonons, as the bare bands' conductivity masses, averaged over each edge's carriers at 300 K", "program": "The DFT code and BoltzTraP2 26.3.1"}, "notes": ["A carrier's mass is the harmonic mean over directions.", "The distance to the next band is the least at one k-point, among the states within 0.1 eV of the edge.", "A density-of-states mass gives the effective density of states at 300 K, and can lie under the conductivity mass where a band isn't parabolic.", "Values are capped at 50 mₑ. A heavier mass is only rough, and the interpolation's noise can make it far too light.", "Coordinates of k are in the reciprocal axes of the conventional cell.", "The remaining notes are on the crystal's structure and ground state.", "In a crystal of molecules, the gap in r²SCAN+rVV10 was typically 35 to 45% narrower than by G₀W₀ in our tests."], "structure": {"cell": {"a": 13.068, "b": 6.975, "c": 6.174, "beta": 97.64}, "sites": [["C", "2a", 0, 0.1548, 0], ["C", "2a", 0.0189, 0.3174, 0.5929], ["C", "2a", 0.0958, 0.166, 0.932], ["C", "2a", 0.1051, 0.2492, 0.7282], ["C", "2a", 0.2197, 0.3579, 0.4861], ["C", "2a", 0.4435, 0.2517, 0.0462], ["C", "2a", 0.4498, 0.174, 0.842], ["C", "2a", 0.5282, 0.3259, 0.1775], ["C", "2a", 0.5453, 0.1711, 0.767], ["C", "2a", 0.6238, 0.3189, 0.1027], ["C", "2a", 0.6332, 0.2404, 0.8973], ["C", "2a", 0.8119, 0.1997, 0.9401], ["C", "2a", 0.9108, 0.2156, 0.8659], ["C", "2a", 0.9214, 0.2943, 0.6579], ["H", "2a", 0.0243, 0.3816, 0.4352], ["H", "2a", 0.1648, 0.1135, 0.0307], ["H", "2a", 0.1788, 0.7089, 0.8396], ["H", "2a", 0.1954, 0.5067, 0.4967], ["H", "2a", 0.3024, 0.352, 0.4807], ["H", "2a", 0.381, 0.1167, 0.7467], ["H", "2a", 0.5193, 0.3883, 0.3347], ["H", "2a", 0.5533, 0.8885, 0.108], ["H", "2a", 0.6912, 0.3788, 0.201], ["H", "2a", 0.7765, 0.3144, 0.5985], ["H", "2a", 0.8105, 0.8465, 0.6094], ["H", "2a", 0.9919, 0.904, 0.6595], ["O", "2a", 0.2023, 0.2555, 0.6777], ["O", "2a", 0.8381, 0.3462, 0.521], ["N", "2a", 0.7274, 0.2379, 0.8131], ["F", "2a", 0.351, 0.2531, 0.1221]], "relaxed_in": "r²SCAN+rVV10", "starting_structure": "a measured one from the Crystallography Open Database"}, "values": {"electron_mass_mₑ": 40, "electron_masses_by_direction_mₑ": {"along b": 21, "at 4° from c": 49, "at 4° from the normal to the bc plane": "over 50"}, "electron_density_of_states_mass_mₑ": 15, "effective_density_of_conduction_states_at_300_K_per_cm3": 1.5e+21, "conduction_bottom_at": "zone-boundary point k = (0, 0.5, 0)", "distance_to_the_next_conduction_band_eV": 0.0, "hole_mass_mₑ": 14, "hole_masses_by_direction_mₑ": {"along c": 5.6, "along b": 26, "normal to the bc plane": "over 50"}, "hole_density_of_states_mass_mₑ": 9.1, "effective_density_of_valence_states_at_300_K_per_cm3": 6.9e+20, "valence_top_at": "zone-boundary point k = (0.5, 0, 0)", "distance_to_the_next_valence_band_eV": 0.0}, "ground_state": {"method": "r²SCAN+rVV10", "program": "dft", "energy_above_hull_meV_per_atom": 253, "magnetic_order": "none"}, "notes_on_the_results": {"notes": ["Electrons, whose edge lies at the zone-boundary point k = (0, 0.5, 0): 21.4 mₑ along b, 48.7 at 4° from c and 140 at 4° from the normal to the bc plane, with a harmonic mean of 40.4. Their density-of-states mass, with all bands and valleys, is 15.0 mₑ. At the edge's own wavevector, the next band lies 0.12 eV higher. Among the states within 0.1 eV of the edge, that vertical distance falls to zero.", "Holes, whose edge lies at the zone-boundary point k = (0.5, 0, 0): 5.64 mₑ along c, 26.2 along b and 570 normal to the bc plane, with a harmonic mean of 13.8. Their density-of-states mass, with all bands and valleys, is 9.12 mₑ. At the edge's own wavevector, the next band lies 0.10 eV lower. Among the states within 0.1 eV of the edge, that vertical distance falls to zero.", "The remaining notes are on the crystal's structure and ground state.", "Its volume ends 7% smaller than in the measured structure from which it began. The calculation leaves out thermal and zero-point expansion."], "on_the_method": {"known_error": "We have no test on crystals of molecules or on bands as narrow as its electrons' and holes', whose masses depend strongly on the functional, and whose real carriers often hop as small polarons."}}, "run_times": {"this_property": ["r²SCAN+rVV10 single point with band energies, 4 runs (60 atoms, 24 k-points): from 43 s (bands at 33 k-points) to 3.8 min (bands at 320 k-points) on 16 vCPUs, summing to 6.3 min.", "BoltzTraP2, band interpolation and Boltzmann transport (60 atoms, 5 bands, 94 irreducible k-points): 3 s on 4 vCPUs (AMD EPYC).", "Together these used 1.7 vCPU-hours."]}}